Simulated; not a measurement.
{"formula": "Tl2CoF4", "space_group": "C2/m", "property": "electric field gradients and quadrupole couplings", "method": {"name": "r²SCAN+U (U = 2.3 eV on Co)", "program": "dft", "known_error": "In our tests on 74 crystals, none a known magnet or with a U, 83 quadrupole couplings lay typically 10% from the measured ones, but small ones can be far off, and in four salts with nearly degenerate d orbitals Fe's Mössbauer splittings were mostly 1.6 to 3 times too large."}, "notes": ["The gradients are for atoms at rest. Vzz is the tensor's principal value of largest size. A coupling is the size of eQVzz/h, for the isotope's tabulated quadrupole moment Q (Stone, IAEA, INDC(NDS)-0833, 2021). A site's number counts its element's sites in the structure's order.", "Spin–orbit coupling is left out, which can move the gradients at and beside Tl. In our tests it moved some heavy elements' by next to nothing, and Bi's in Bi₂Se₃ by over half.", "We haven't compared a gradient at Tl with measurement, so the known error doesn't cover it.", "The gradients are those of the magnetic state, whose order, uneven filling of the orbitals or slight distortion can give a site a gradient or an asymmetry that the structure's symmetry forbids. Where it makes a site's atoms differ, the largest is given. An NQR line leaves out the hyperfine field of that order, which would split it.", "The remaining notes are on the crystal's structure and ground state.", "In our tests on five chlorides and bromides, the gap in r²SCAN with a U was up to 1.5 eV too narrow. We have tested no fluoride, whose gap may be several eV too narrow.", "With spin–orbit coupling a gap in r²SCAN+U is usually too narrow, so it needn't be nearer the real one than the gap without.", "r²SCAN+U can choose the wrong magnetic order, or give one to a crystal that really has none.", "With a U, an order of the d orbitals can distort a crystal far more than it really does."], "caution": "The crystal's structure or ground state is in some doubt; see the notes after the results.", "structure": {"cell": {"a": 5.831, "b": 5.805, "c": 7.331, "beta": 108.98}, "sites": [["Tl", "4i", 0.3555, 0, 0.7005], ["Co", "2a", 0, 0, 0], ["F", "4e", 0.25, 0.25, 0], ["F", "4i", 0.1051, 0, 0.2907]], "relaxed_in": "r²SCAN+U (U = 2.3 eV on Co)", "starting_structure": "a calculated one from the Materials Project"}, "values": {"sites": {"Tl": {"Vzz_1e21_V_per_m2": -2.7, "asymmetry": 0.27}, "Co": {"Vzz_1e21_V_per_m2": 9.58, "asymmetry": 0.16, "Vzz_axis": "at 59° to its shortest bond (to F)", "isotope": "59Co", "quadrupole_coupling_size_MHz": 97.3, "highest_NQR_line_MHz": 20.8}, "F1": {"Vzz_1e21_V_per_m2": 7.47, "asymmetry": 0.05}, "F2": {"Vzz_1e21_V_per_m2": 4.22, "asymmetry": 0.28}}}, "ground_state": {"method": "r²SCAN+U", "program": "dft", "energy_above_hull_meV_per_atom": 0, "magnetic_order": "antiferromagnetic"}, "notes_on_the_results": {"notes": ["By Löwdin's projections, Co's d orbitals hold 7.19 electrons, and dxy + dx²−y² − (dxz + dyz)/2 − dz² is +0.34, with z along the axis of Vzz. These counts move charge from anions to cations, so they compare only between sites with like neighbours, and to about 0.03 electron. A positive imbalance makes Vzz more positive, but uneven p orbitals, which aren't counted, often outweigh it.", "The remaining notes are on the crystal's structure and ground state.", "The crystal's relaxation began in space group I4/mmm with 7 atoms in the primitive cell, and didn't keep that symmetry.", "The electrons with a U may settle in several states, and this is the lowest that a search found in this cell."]}, "run_times": {"this_property": ["r²SCAN+U single point with electric field gradients (14 atoms, 160 k-points, spin-polarised): 37 s on 16 vCPUs (Intel Xeon).", "r²SCAN+U single point (14 atoms, 160 k-points, spin-polarised): 65 s on 16 vCPUs (Intel Xeon).", "Together these used 27 vCPU-minutes."]}}